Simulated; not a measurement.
{"fragment": "MoBr4", "formula": "MoBr4", "covered_by": "NH*, 12 in the cell, or 10.7 a nm²", "face": "Mo(110)", "about": "Part of a network of reactions for the thermal atomic layer deposition of Mo on itself. The slab was cut from the crystal at rev-vdW-DF2's lattice (a = 3.149 Å), and is 6.7 Å thick, with its lowest 50% of atoms held. In rev-vdW-DF2's tests of this slab with Cl, CO and an adatom, a finer k-mesh than the energies' moved an energy of adsorption by up to 0.03 eV (1.5%), a wider cell (where the site was the same) by 0.02 eV (0.8%), and more held layers by 0.02 eV (0.9%), where the percentages are of those energies' mean size. ", "method": "Plane-wave PAW DFT in our DFT code. rev-vdW-DF2 made the structures and vibrations, from starts that learned potentials proposed, and r²SCAN+rVV10, optB88-vdW and RPBE are single points on those structures. optB88-vdW is close kin to rev-vdW-DF2, so their agreement shows little. RPBE has no dispersion, so it binds large fragments too weakly, to the slab and to each other. A star marks what is adsorbed. Energies are electronic, with no zero-point energy unless they say so. PET-MAD ran with D3 dispersion. The slab is Mo64, with its lowest 32 atoms held, in a cell of 1.12 nm² by 25 Å, with a dipole correction. Its k-mesh is 2×2 shifted for structures and 3×3 for energies, which are extrapolated from a Gaussian smearing of 0.2 eV. Each energy had a search for lower electronic states. rev-vdW-DF2's also tested for a magnet, and the other methods have spin only where it found one. In a bond or a structure the slab's atoms are marked (s) and the layer's (l), and z is from the slab's highest atom under the layer alone. Atoms count as bonded within 1.22 times the sum of their covalent radii plus 0.1 Å, and hollows of different stacking aren't told apart. Wavenumbers are with the slab held still, so by the reduced mass the stretch of a bond to one of its atoms is too low, by up to about half where that atom is much the lighter. The layer is held still too, so the stretch of a heavy atom's bond to one of its light atoms can be several times too low. The layer's copies are spectators, and whatever the equation names is added to them. Every structure has that same count, which stay whole on the slab but are arranged anew, and its energy is taken against the layer alone, as its own search arranged it, which needn't be the lowest way. What is added can squeeze the spectators into the rest of a small cell, which can cost more than on a wide face at this coverage. Only a metal atom that is added, bare or in a complex, may bond to spectators, and not if one of its ligands is their like. Any other bond to one counts as another species, and so as another step. Whether such a layer would form, or last at a process's temperature, isn't tested here.", "the_layer_alone_in_rev-vdW-DF2": {"copies_by_their_bonds": {"N to 3 Mo": 8, "N to 4 Mo": 4}}, "known_errors": ["Against 9 binding energies of H, O and small molecules on Ru, Rh and Ir, derived from measurements, the mean absolute error was 0.33 eV (29% of the mean size) in rev-vdW-DF2, 0.49 (43%) in r²SCAN+rVV10, 0.33 (29%) in optB88-vdW and 0.29 (25%) in RPBE. In rev-vdW-DF2, all of them were too strong. RPBE's error is mostly that of NH₃ and two alkanes, which it binds too weakly or not at all. In rev-vdW-DF2, 7 differences between them of over 0.2 eV (0.61 on average) were 25% off, and 100% had the right sign. So rev-vdW-DF2 missed our pass mark (0.2 eV and 25%, with differences under 50% off and 85% right in sign). Trends between faces are barely tested. No measured case had a halogen, a precursor or a large ligand, or was on Mo or a compound.", "In all 26 whole reactions that were checked against tabulated enthalpies (of metal halides, carbonyls and RuO₄), all four methods put the way from the gaseous precursor to the film too far uphill, by a mean 1.6 to 1.9 eV a molecule (47% to 57% of the mean size). Their spread doesn't show this error, and how it's shared among the steps is unknown.", "That check is of clean faces. Among spectators only two values were checked, water's binding among O on Ru and CO's barrier to burning among O on Rh (with 0.44 of a layer, against the measured 0.5), and the mean absolute error was 0.18 eV (20% of the mean size) in rev-vdW-DF2, 0.33 (37%) in r²SCAN+rVV10, 0.18 (21%) in optB88-vdW and 0.27 (30%) in RPBE. These are too few for a pass.", "A lower arrangement may exist. A fragment that is no step's reactant has seldom had such a start.", "Of 161 random states and tops on covered faces, a search twice as long from another seed found one lower by over 0.1 eV for 29 (18%), by 1.12 eV at most, and only a higher one for 25. It found one for 1 of the 2 that had none.", "In 14 random cases with no spin in the narrower cells, VASP's r²SCAN+rVV10 gave the saddles' heights over their two ends within 0.008 eV of this program's on average (1.0% of their mean size), and 0.04 eV at worst."], "search": "The learned potential PET-MAD relaxed 56 starts, and then 32 changes to the lowest. The starts brought the free molecule down onto the layer or into a hole in it, or took its poses from the clean face, so a lower form may lie behind a barrier. Some were set aside, as two spectators came within bonding distance (22 starts); it broke up (1 start). Another learned potential relaxed the lowest again. DFT relaxed 5 of the proposed structures. The given state is from one that was taken from the path of a step.", "reaction": "MoBr4(g) → MoBr4*", "its_energy_eV": {"covered": {"rev-vdW-DF2": -3.16, "r²SCAN+rVV10": -3.14, "optB88-vdW": -3.08, "RPBE": -0.72, "range": "2.44 eV, 97% of their mean size (0.08 eV without RPBE)", "signs": "agree"}, "clean": {"rev-vdW-DF2": -6.38, "r²SCAN+rVV10": -6.63, "optB88-vdW": -6.23, "RPBE": -4.08}}, "rise_from_the_clean_face_eV": {"rev-vdW-DF2": 3.22, "r²SCAN+rVV10": 3.48, "optB88-vdW": 3.15, "RPBE": 3.36, "range": "0.33 eV, 10% of their mean size (0.33 eV without RPBE)", "signs": "agree"}, "entrance": "PET-MAD pressed the molecule through the layer onto the slab and lifted it off in several ways, and DFT relaxed only the highest point of the lowest one or two, with the height of its centre held and springs that keep its bonds from stretching far, which can raise it. A point whose layer then moved by over 0.8 Å is passed over, so the easiest way in may be lower. It lay 4.0 Å from the slab, and at -0.81 eV against the free molecule in rev-vdW-DF2. So no clear barrier over the gas was seen, but the potential may hide one further in.", "in_rev-vdW-DF2": {"bonded": "Mo to 3 Mo; Br to 1 Mo (×2); Mo to a spectator's N", "bonded_on_the_clean_face": "Mo to 3 Mo; Br to 3 Mo (×3); Br to 2 Mo", "bonds_to_the_slab_Å": {"Mo1–Mo(s)": [2.64, 2.9, 2.91], "Br4–Mo(s)": [2.65], "Br5–Mo(s)": [2.76]}, "own_bonds_Å": {"Mo1–Br2": 2.63, "Mo1–Br3": 2.61, "Mo1–Br4": 2.83, "Mo1–Br5": 2.6}, "bader_charge_e": -0.93, "bader_charges_e": {"Mo1": 1.04, "Br2": -0.54, "Br3": -0.53, "Br4": -0.45, "Br5": -0.46}, "work_function_eV": {"the_layer_alone": 2.9, "with_it": 4.99}, "wavenumbers_cm-1": "33 55 62 84 91 98 106 111 126 135 142 157 174 201 211", "to_the_nearest_spectators_Å": ["Mo1–N(l) 2.17", "Br3–H(l) 2.39", "Br3–H(l) 2.49"], "structure_Å": "Mo1 0.00 0.00 2.25; Br2 -1.68 0.11 4.27; Br3 1.89 0.80 3.87; Br4 -0.47 2.78 2.51; Br5 1.27 -2.23 2.67; Mo(s) -0.68 -1.69 -0.02; Mo(s) -1.58 0.89 -0.01; Mo(s) 1.19 0.74 0.01; Mo(s) 0.28 3.29 0.02; Mo(s) 2.11 -1.87 0.07; N(l) -1.85 -0.67 1.33; H(l) 3.06 -0.10 1.98; H(l) 2.14 2.37 1.95"}, "doubts": ["Some of these results are doubtful; see the notes after them."], "notes_on_the_results": {"doubts": ["In rev-vdW-DF2 1 of 5 starts of MoBr4* didn't stay as they were. The lowest of those became MoBr3* + Br*, 0.41 eV below the given state, which may be short-lived.", "In rev-vdW-DF2 4 of 6 starts of MoBr4* on the clean face didn't stay as they were. The lowest of those became Mo* + 4 Br*, 1.16 eV below the given state, which may be short-lived.", "On PET-MAD 110 of 112 starts of MoBr4* on the clean face broke up, so it may split as it lands. Its state is only the lowest that stayed whole."]}, "run_times": ["a search for a fragment's layers with the learned potential PET-MAD (100 atoms): 1,037 s on 16 vCPUs (AMD EPYC).", "anneals by molecular dynamics, and relaxations with a learned potential, and not DFT (88 atoms): 86 s on one shared H100.", "relaxations with a learned potential, and not DFT, 2 runs (88 to 93 atoms): 1 s each on one shared H100.", "rev-vdW-DF2 relaxation of a slab in our DFT code, 9 runs (88 to 93 atoms): 40 to 1,445 s each on 16 vCPUs (AMD EPYC, Intel Xeon).", "rev-vdW-DF2 single point on a slab in our DFT code, with a search for lower electronic states, 7 runs (88 to 93 atoms): 22 to 542 s each on 16 vCPUs (AMD EPYC, Intel Xeon).", "a search for a fragment's poses with the learned potential PET-MAD (69 atoms): 486 s on 16 vCPUs (AMD EPYC).", "a search for a fragment's poses among spectators with the learned potential PET-MAD (93 atoms): 657 s on 16 vCPUs (AMD EPYC).", "a search for spectators' places around a held fragment with the learned potential PET-MAD (93 atoms): 216 s on 16 vCPUs (Intel Xeon).", "r²SCAN+rVV10 single point on a slab in our DFT code, with a search for lower electronic states, 4 runs (88 to 93 atoms): 134 to 1,111 s each on 16 vCPUs (AMD EPYC, Intel Xeon).", "optB88-vdW single point on a slab in our DFT code, with a search for lower electronic states, 4 runs (88 to 93 atoms): 40 to 293 s each on 16 vCPUs (AMD EPYC, Intel Xeon).", "RPBE single point on a slab in our DFT code, with a search for lower electronic states, 4 runs (88 to 93 atoms): 41 to 327 s each on 16 vCPUs (AMD EPYC, Intel Xeon).", "rev-vdW-DF2 force constants of an adsorbate by finite differences in our DFT code (93 atoms): 651 s on 16 vCPUs (AMD EPYC).", "rev-vdW-DF2 relaxation with a molecule's height held in our DFT code, with the learned potential PET-MAD choosing the steps, 2 runs (93 atoms): 219 to 351 s each on 16 vCPUs (AMD EPYC)."]}